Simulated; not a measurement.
{"formula": "LaNiAuSn2", "space_group": "P4/nmm", "property": "Bader charges", "method": {"name": "r²SCAN, with Bader's analysis of the density", "program": "our DFT code", "known_error": "In our tests on over 100 crystals, our DFT code's and VASP's mean charges of an element differed by 0.01 e in the median, and by about 0.3 e at most, in perchlorates, where our DFT code's match a calculation with all the electrons."}, "notes": ["Sites are numbered by element in the order of the structure's list, and are given only where an element's atoms differ by 0.05 e or more.", "A Bader charge is not an oxidation state: in a salt it's usually smaller, and in an alloy it also counts how the atoms share the space.", "Our own script averages the atoms' charges, and gives any maximum of the density on a bond between two like atoms of a non-metal or metalloid to those atoms.", "Electrons between the atoms, as in an electride, count as an atom's unless the density has a maximum there.", "The values leave out spin–orbit coupling."], "structure": {"origin_choice": 2, "cell": {"a": 4.586, "c": 10.45}, "sites": [["La", "2c", 0.25, 0.25, 0.2518], ["Ni", "2c", 0.25, 0.25, 0.611], ["Au", "2a", 0.75, 0.25, 0], ["Sn", "2b", 0.75, 0.25, 0.5], ["Sn", "2c", 0.25, 0.25, 0.8481]], "relaxed_in": "r²SCAN", "starting_structure": "a calculated one from the Open Quantum Materials Database"}, "values": {"mean_charges_e": {"La": 1.55, "Ni": -0.66, "Au": -0.88, "Sn": 0.0}, "charges_of_unlike_sites_e": {"Sn1": -0.1, "Sn2": 0.09}, "mean_basin_volumes_Å3": {"La": 23.0, "Ni": 16.9, "Au": 24.4, "Sn": 22.8}}, "ground_state": {"method": "r²SCAN", "program": "our DFT code", "energy_above_hull_meV_per_atom": 0, "magnetic_order": "none"}, "notes_on_the_results": {"notes": ["The remaining notes are on the crystal's structure and ground state.", "The crystal's relaxation began in space group P2_1/m with 10 atoms in the primitive cell, and ended within 0.03 Å of the higher symmetry of space group P4/nmm."]}, "run_times": {"this_property": ["Our DFT code, r²SCAN single point with Bader charges (10 atoms, 384 k-points): 48 s on 4 vCPUs (AMD EPYC)."]}}